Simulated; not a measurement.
{"formula": "Y3Ru2Si4", "space_group": "C2/m", "property": "Mössbauer parameters", "of": {"nucleus": "99Ru"}, "method": {"name": "r²SCAN", "program": "dft", "known_error": "In our tests its isomer shifts missed 11 measured ones by 0.06 mm/s on average, of a range of 1.9."}, "notes": ["The parameters are for atoms at rest. Velocities are for the γ ray of 89.4 keV. The coupling is eQVzz, for the excited level's tabulated quadrupole moment Q of +231 mb (Stone, IAEA, INDC(NDS)-0833, 2021).", "The isomer shift is against Ru metal, from the density at the nucleus by a straight line that is fitted to the measured shifts of 11 sites. Four of those are complex ions, which we calculated in salts of our own choice. We haven't compared this nucleus's calculated couplings with measured ones."], "values": {"sites": {"Ru": {"isomer_shift_mm_per_s": -0.25, "quadrupole_coupling_mm_per_s": 0.37, "Vzz_1e21_V_per_m2": 4.83, "asymmetry": 0.49, "Vzz_axis": "at 86° to its shortest bond (to Si)"}}}, "structure": {"cell": {"a": 10.68, "b": 4.167, "c": 8.008, "beta": 108.56}, "sites": [["Y", "2a", 0, 0, 0], ["Y", "4i", 0.3837, 0, 0.3037], ["Ru", "4i", 0.3154, 0, 0.6435], ["Si", "4i", 0.1037, 0, 0.4089], ["Si", "4i", 0.2779, 0, 0.9218]], "relaxed_in": "r²SCAN", "starting_structure": "a calculated one from the Alexandria database"}, "ground_state": {"method": "r²SCAN", "program": "dft", "energy_above_hull_meV_per_atom": 43, "magnetic_order": "none"}, "notes_on_the_results": {"notes": ["By Löwdin's projections, Ru's d orbitals hold 7.54 electrons, and dxy + dx²−y² − (dxz + dyz)/2 − dz² is +0.09, with z along the axis of Vzz. These counts move charge from anions to cations, so they compare only between sites with like neighbours, and to about 0.03 electron. A positive imbalance makes Vzz more positive, but uneven p orbitals, which aren't counted, often outweigh it."]}, "run_times": {"this_property": ["r²SCAN single point with electric field gradients, 2 runs (9 atoms): 25 s (1,280 k-points) and 35 s (2,800 k-points) on 16 vCPUs (Intel Xeon).", "r²SCAN single point (9 atoms, 576 k-points): 17 s on 16 vCPUs (Intel Xeon).", "Together these used 21 vCPU-minutes."]}}